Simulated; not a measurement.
{"formula": "Sr2Cu3InSn4", "space_group": "P-4m2", "property": "Bader charges", "method": {"name": "r²SCAN, with Bader's analysis of the density", "program": "our DFT code", "known_error": "In our tests on over 100 crystals, our DFT code's and VASP's mean charges of an element differed by 0.01 e in the median, and by about 0.3 e at most, in perchlorates, where our DFT code's match a calculation with all the electrons."}, "notes": ["Sites are numbered by element in the order of the structure's list, and are given only where an element's atoms differ by 0.05 e or more.", "A Bader charge is not an oxidation state: in a salt it's usually smaller, and in an alloy it also counts how the atoms share the space.", "Our own script averages the atoms' charges, and gives any maximum of the density on a bond between two like atoms of a non-metal or metalloid to those atoms.", "Electrons between the atoms, as in an electride, count as an atom's unless the density has a maximum there.", "The values leave out spin–orbit coupling.", "The remaining notes are on the crystal's structure and ground state.", "r²SCAN puts grey tin, the reference for Sn, about 0.1 eV per atom too far below white tin, the metal (against the real difference in Mehl et al., arXiv:2010.07168). So a metal's formation energy can be about 0.1 eV too high for each Sn atom, as our fit to measured intermetallics also finds, with a wide scatter. That changes its energy above the hull only where elemental Sn is a competing phase."], "values": {"mean_charges_e": {"Sr": 1.39, "Cu": -0.37, "In": 0.06, "Sn": -0.43}, "charges_of_unlike_sites_e": {"Cu1": -0.22, "Cu2": -0.45, "Sn1": -0.23, "Sn2": -0.23, "Sn3": -0.64}, "mean_basin_volumes_Å3": {"Sr": 19.9, "Cu": 18.9, "In": 24.4, "Sn": 28.7}}, "structure": {"cell": {"a": 4.503, "c": 11.616}, "sites": [["Sr", "2g", 0, 0.5, 0.2591], ["Cu", "1a", 0, 0, 0], ["Cu", "2g", 0, 0.5, 0.6294], ["In", "1b", 0.5, 0.5, 0], ["Sn", "1c", 0.5, 0.5, 0.5], ["Sn", "1d", 0, 0, 0.5], ["Sn", "2g", 0, 0.5, 0.8517]], "relaxed_in": "r²SCAN", "starting_structure": "a calculated one from the Alexandria database"}, "ground_state": {"method": "r²SCAN", "program": "our DFT code", "energy_above_hull_meV_per_atom": 22, "magnetic_order": "none"}, "run_times": {"this_property": ["Our DFT code, r²SCAN single point with Bader charges (10 atoms, 384 k-points): 43 s on 4 vCPUs (AMD EPYC)."]}}